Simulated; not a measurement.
{"formula": "ZnCo2O4", "space_group": "Fd-3m", "property": "lattice thermal conductivity", "of": {"temperature_K": 300}, "method": {"name": "the phonons' Boltzmann equation with three-phonon, four-phonon and isotope scattering, and wave-like tunnelling between branches, on forces from r²SCAN+U", "program": "The DFT code, phono3py 4.13 and FourPhonon 1.3, with our own scripts for the force constants", "known_error": "In our test of r²SCAN near 300 K on 44 crystals that are bonded in three dimensions, it lay typically 13% above single crystals' measured values and 50% above polycrystals', and one in ten was off by a factor of 2."}, "notes": ["The conductivity is a mean over directions, for the perfect lattice as it is at 0 K, whether or not that survives to this temperature.", "The force constants were fitted to the forces in 44 randomly displaced supercells, with Born charges found by perturbation theory with r²SCAN+U.", "The strongest bonds set the cubic forces' share, which says little of a loosely held atom.", "The carriers' medians are weighted by the heat that each mode carries, and that of the free path needn't be the product of the other two. These medians follow whichever modes still carry the heat, so more scattering can raise them.", "Branches are counted from the lowest at each wavevector.", "The phonons' mesh has 729 wavevectors, and a listed mode's share of the heat is that of all its equivalent wavevectors together. The modes nearest Γ also stand for the longer waves that the mesh misses, so their shares, and those of the lowest frequencies, depend on the mesh.", "Tunnelling between branches is in the conductivity, and is left out of the shares of the heat and of the medians.", "The grains' walls are taken to scatter every phonon.", "The crystal is taken as perfectly ordered, and any mixing of its elements on one kind of site, as in a solid solution, would usually lower the conductivity, and greatly if their masses differ widely.", "Wavevectors q are in the reciprocal axes of the conventional cell.", "The remaining notes are on the crystal's structure and ground state.", "In a compound of low-spin Fe, Co or Ni without moments, the gap in r²SCAN+U can be too wide as well as too narrow."], "structure": {"origin_choice": 2, "cell": {"a": 8.068}, "sites": [["Zn", "8a", 0.125, 0.125, 0.125], ["Co", "16d", 0.5, 0.5, 0.5], ["O", "32e", 0.2638, 0.2638, 0.2638]], "relaxed_in": "r²SCAN+U (U = 2.3 eV on Co)", "starting_structure": "a guess, made by putting other elements into another crystal's structure, and relaxing or resizing it with learned potentials"}, "values": {"conductivity_W_per_m_K": 62, "isotopically_pure_conductivity_W_per_m_K": 65, "conductivity_in_100_nm_grains_W_per_m_K": 23, "frequency_below_which_heat_is_carried_in_100_nm_grains_cm-1": {"50%": 139, "90%": 335}, "percent_of_heat_by_the_lowest_three_branches_in_100_nm_grains": 57, "lattice_thermal_diffusivity_mm2_per_s": 21, "isochoric_heat_capacity_MJ_per_m3_K": 3.02, "heat_carriers": {"median_free_path_nm": 260, "median_speed_km_per_s": 3.9, "median_lifetime_ps": 46, "percent_of_heat_capacity_that_carries_half_the_heat": 1.1}, "frequency_below_which_heat_is_carried_cm-1": {"50%": 96, "90%": 264}, "percent_of_heat_by_frequency_cm-1": {"0 to 50": 15, "50 to 100": 42, "100 to 150": 23, "150 to 200": 2, "200 to 250": 4, "250 to 300": 8, "300 to 350": 3, "over 350": 3}, "percent_of_heat_by_branch": {"1": 26, "2": 32, "3": 23, "4": 0, "5": 0, "6": 0, "7 to 42": 18}, "modes_that_carry_the_most_heat": [{"branch": 3, "at": "q = (1/9, 1/9, 1/9)", "equivalent_wavevectors": 8, "frequency_cm-1": 62, "speed_km_per_s": 7.7, "lifetime_ps": 120, "percent_of_heat": 7.4}, {"branch": 3, "at": "q = (1/3, 1/9, 1/9)", "equivalent_wavevectors": 24, "frequency_cm-1": 112, "speed_km_per_s": 6.9, "lifetime_ps": 38, "percent_of_heat": 3.9}, {"branch": 2, "at": "q = (2/9, 0, 0)", "equivalent_wavevectors": 6, "frequency_cm-1": 40, "speed_km_per_s": 4.3, "lifetime_ps": 290, "percent_of_heat": 3.8}, {"branch": 1, "at": "q = (2/9, 0, 0)", "equivalent_wavevectors": 6, "frequency_cm-1": 40, "speed_km_per_s": 4.3, "lifetime_ps": 290, "percent_of_heat": 3.8}, {"branch": 2, "at": "q = (2/9, 2/9, 0)", "equivalent_wavevectors": 12, "frequency_cm-1": 56, "speed_km_per_s": 4.3, "lifetime_ps": 160, "percent_of_heat": 3.4}, {"branch": 1, "at": "q = (1/3, 1/9, 1/9)", "equivalent_wavevectors": 24, "frequency_cm-1": 60, "speed_km_per_s": 4.2, "lifetime_ps": 88, "percent_of_heat": 3.4}, {"branch": 2, "at": "q = (1/3, 1/9, 1/9)", "equivalent_wavevectors": 24, "frequency_cm-1": 62, "speed_km_per_s": 4.0, "lifetime_ps": 96, "percent_of_heat": 3.3}, {"branch": 1, "at": "q = (1/9, 1/9, 1/9)", "equivalent_wavevectors": 8, "frequency_cm-1": 29, "speed_km_per_s": 3.7, "lifetime_ps": 230, "percent_of_heat": 3.1}], "heat_capacity_weighted_anharmonic_linewidth_percent_of_frequency": 0.31, "cubic_forces_at_classical_thermal_displacements_percent_of_harmonic": 13, "four_phonon_percent_of_heat_carrying_phonons_scattering": 4, "tunnelling_percent_of_conductivity": 1}, "ground_state": {"method": "r²SCAN+U", "program": "dft", "energy_above_hull_meV_per_atom": 0, "magnetic_order": "none"}, "notes_on_the_results": {"notes": ["The conductivity would be 4% higher without four-phonon scattering, and 1% lower in the relaxation-time approximation.", "Our own correction for the longest sound waves, which phono3py's mesh samples poorly, gives 13% of the conductivity.", "By the fitted force constants, the lowest optical mode at Γ is 185 cm⁻¹, with 95% of its kinetic energy on Zn; and the lowest mode of the waves that double the cell, at L, is 112 cm⁻¹, moving the atoms mostly across the wavevector, with 45% of its kinetic energy on Co, 30% on Zn and 25% on O. A mode can be low because its atoms are heavy, so these shares needn't show which atom is held most loosely.", "A separate calculation of its harmonic spectrum, by frozen waves, found no imaginary mode at its own wavevectors.", "The remaining notes are on the crystal's structure and ground state.", "The crystal's relaxation began in space group I4_1/amd with 14 atoms in the primitive cell, and ended within 0.03 Å of the higher symmetry of space group Fd-3m."]}, "run_times": {"this_property": ["Drawing of randomly displaced supercells: 1 s on 4 vCPUs (AMD EPYC).", "r²SCAN+U single point, 16 runs: from 16 s (42 atoms, 9 k-points) to 34 s (56 atoms, 9 k-points) on 4 vCPUs (AMD EPYC), summing to 6.3 min.", "r²SCAN+U single point, 32 runs: from 7 s (56 atoms, 12 k-points) to 20 s (70 atoms, 12 k-points) on 16 vCPUs (AMD EPYC), summing to 6.6 min.", "r²SCAN+U DFPT permittivity and Born charges with their ground state (14 atoms, 5×5×5 k-mesh, further k-points of its own for the field's response): 14 s on 16 vCPUs (AMD EPYC).", "phono3py and FourPhonon, phonon Boltzmann transport with three-phonon scattering and randomly sampled four-phonon processes, after a fit of force constants to given forces (14 atoms, 729 three-phonon q-points): 1.9 min on 16 vCPUs (Intel Xeon).", "Together these used 2.7 vCPU-hours."]}}